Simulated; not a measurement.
{"formula": "As2Se3", "space_group": "P2_1/c", "property": "point defect", "of": {"defect": "F on Se's site", "site": ["Se", "4e", 0.1291, 0.6195, 0.5972]}, "method": {"name": "r²SCAN+rVV10 supercell at one k-point, searched from several starting structures in PBEsol, corrected for its size, and set against HSE06's band edges, with the energies of the states that are stable or nearly so from a larger supercell of 120 atoms", "program": "VASP 6.6.1, with our DFT code for the band edges and the permittivity, and pydefect 0.10.1 for the correction", "known_error": "Twenty donors' levels were 0.15 eV from measured ones on average, but the seven deeper than 0.1 eV were 0.4 off and the worst 1.4; formation energies were 0.5 eV off for Schottky and Frenkel pairs, nearly all in halides, and a like calculation of neutral oxygen vacancies was 0.8 eV off; those tests had no larger supercell."}, "notes": ["F₂ is taken as no richer than at 1000 K and 1 bar, and all else is at 0 K.", "Only the nearest neighbours are listed, so longer bonds may be left out. An element's sites are numbered in the order in which the structure lists them.", "The remaining notes are on the crystal's structure and ground state.", "The gap in r²SCAN+rVV10 is typically 20 to 30% too narrow, by our tests."], "caution": "Some of these results are doubtful; see the notes after them.", "values": {"host_band_gap_eV": 2.0, "stable_charges": [1, 0, -1], "transition_levels": [{"charges": "+1/0", "above_valence_band_eV": 0.96, "below_conduction_band_eV": 1.04}, {"charges": "0/-1", "above_valence_band_eV": 1.22, "below_conduction_band_eV": 0.78}], "formation_energy_with_fermi_level_at_valence_band_top_eV": {"+1": 0.22, "0": 1.18, "-1": 2.4}, "formation_energy_with_fermi_level_in_mid_gap_eV": 1.18, "growth_for_these_energies": {"favours_the_defect": "most", "chemical_potentials_from_elements_at_0_K_eV": {"F": -3.06, "Se": -0.23}, "in_equilibrium_with": ["elemental As", "solid AsF₃ from the Materials Project"]}, "unpaired_electrons": {"+1": 0, "0": 1, "-1": 0}}, "structure": {"cell": {"a": 4.327, "b": 10.001, "c": 12.799, "beta": 109.23}, "sites": [["As", "4e", 0.1074, 0.1756, 0.4892], ["As", "4e", 0.374, 0.1972, 0.7646], ["Se", "4e", 0.1291, 0.6195, 0.5972], ["Se", "4e", 0.3164, 0.0914, 0.3468], ["Se", "4e", 0.4409, 0.7022, 0.3782]], "relaxed_in": "r²SCAN+rVV10", "starting_structure": "a measured one from the Crystallography Open Database"}, "ground_state": {"method": "r²SCAN+rVV10", "program": "our DFT code", "energy_above_hull_meV_per_atom": 0, "magnetic_order": "none"}, "notes_on_the_results": {"notes": ["Charges from +1 to −1 were calculated, in a supercell of 60 atoms whose images lie 10.0 Å apart. There, at one mean-value k-point, away from Γ, VASP relaxed 29 defect structures with PBEsol, and then, with r²SCAN+rVV10, the best at each charge that the defect held. A relaxation stops, often at its first step in the second functional, once it is predicted to gain under 4 meV more in the first or 8 meV in the second, and that gain is counted. One that runs out of steps may have up to 50 meV left. The size correction (after Kumagai and Oba) uses a static permittivity of 7.4 to 14.9 by axis. Each of three sites of Se had its own search through the charges. The numbers here are for the site Se1, on which the defect costs least in r²SCAN+rVV10, to within 0.05 eV, at a charge of 0.", "Aligned by the mean electrostatic potential, HSE06's valence-band top lies 0.24 eV below r²SCAN+rVV10's, and its conduction-band bottom 0.27 eV above r²SCAN+rVV10's, whose gap is 1.49 eV with the supercell's settings. Unless it is said below, a deep level stays put while those edges move, so its depth changes by that edge's shift.", "With r²SCAN+rVV10, VASP also relaxed the states that are stable or nearly so in a larger supercell, of 120 atoms whose images lie 15.7 Å apart, and corrected them likewise. That changed their energies by +0.03 eV at +1, +0.02 eV at 0 and +0.09 eV at −1. The results include those changes, while the structures, the relaxation that follows a capture and any other state's energy are the first cell's. Counting from the valence-band top, the first cell alone gave (+1/0) at 0.96 eV; (0/−1) at 1.14 eV.", "At a charge of +1, it has 1 As at 1.79 Å, where Se had 2 As at 2.39 to 2.42 Å (of which 1 As is now 3.32 Å away), and lies 0.7 Å off the site. At a charge of 0, with one unpaired electron and 68% of the atoms' spin on one As, it has 1 As at 1.79 Å, where Se had 2 As at 2.39 to 2.42 Å (of which 1 As is now 2.90 Å away), and lies 0.7 Å off the site. At a charge of −1, it has 1 As at 1.86 Å, where Se had 2 As at 2.39 to 2.42 Å (of which 1 As is now 3.06 Å away), and lies 1.4 Å off the site, and one As atom has moved 1.3 Å towards the defect's site.", "At a charge of +1 the defect can capture an electron from the conduction-band bottom, which frees 1.04 eV. Its luminescence isn't settled, since with the atoms held the charge of 0 didn't stay on the defect, so these numbers are only for information. The atoms then move, by 8.0 amu^½ Å in mass-weighted distance, and give 0.53 eV to phonons, so the emission peaks at 0.51 eV. Of that relaxation, 0.02 eV is the correction for the cell's size, mostly for the ions' polarisation beyond it. The motion and its forces are only those within the cell. By the forces that set off that motion, the phonons' mean energy is 10 meV, and so the Huang–Rhys factor is 53. That makes the band 0.17 eV wide at half its height in the cold, and 0.39 eV at 300 K. The two states' parabolas cross 0.12 eV up, which is the classical barrier to capture without light. Any error in HSE06's gap passes into these energies.", "The levels on the other sites are only for information, and are from r²SCAN+rVV10's energies in the first supercell, counted from HSE06's valence-band top. On Se3 it costs 0.09 eV more in mid-gap, and has (+1/0) at 0.97 eV; (0/−1) at 1.37 eV. On Se2 it costs 0.05 eV more in mid-gap, and has (+1/−1) at 0.91 eV."]}, "run_times": {"this_property": ["Our DFT code, r²SCAN single point (20 atoms, 20 k-points): 11 s on 4 vCPUs (AMD EPYC).", "Our DFT code, r²SCAN single point (20 atoms, 84 k-points): 28 s on 16 vCPUs (Intel Xeon).", "Our DFT code, r²SCAN single point with band energies, 4 runs (20 atoms): from 7 s (48 k-points, bands at 4 k-points) to 19 s (20 k-points, bands at 61 k-points) on 16 vCPUs, summing to 57 s.", "Our DFT code, HSE06 single point with band energies (20 atoms, 24 k-points, bands at 6 k-points): 3.5 min on 32 vCPUs (AMD EPYC).", "Our DFT code, r²SCAN DFPT Γ-point phonons, permittivity and Born charges with their ground state (20 atoms, 45 k-points, 140-point k-mesh for the density and further k-points of its own for the field's response): 4.2 min on 16 vCPUs (AMD EPYC).", "pydefect, finite-size charge corrections, 32 runs: 2 to 4 s each on 4 vCPUs, summing to 74 s.", "Its runs, timed or not, include those on the perfect crystal, and any on an element, but not those behind its hull of competing phases."]}}